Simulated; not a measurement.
{"formula": "ZnMnSn2O6", "space_group": "R3", "property": "phonon spectrum", "method": {"name": "harmonic phonons by finite displacements in r²SCAN+U", "program": "The DFT code for the forces and phonopy 4.13 for the interpolation, with our own scripts for the force constants and sums", "known_error": "In our tests of r²SCAN on magnetic insulators, mostly with a U, the highest optical frequency at Γ, without any longitudinal shift, was typically 1% from the measured one and at worst 35% (17 crystals), and the entropy, which lacks the spins' part, up to 22% too low (4)."}, "notes": ["The force constants are from frozen waves at 8 distinct wavevectors, on a superlattice that is at least 10 Å across.", "Its magnetic state has less symmetry than its space group, as has any distortion that comes with it, which can split modes, and where it makes two kinds of one named point, the softer is listed.", "The LO–TO splitting is from Born charges and ε∞ found by perturbation theory with PBEsol+U, on the crystal as relaxed in PBEsol+U, with a U of 3.9 eV on Mn, so the longitudinal modes and the highest frequency are less sure than the rest.", "The optical frequencies at Γ are without the shift of the longitudinal modes.", "The sums over the modes are given whether or not the crystal survives to each temperature, and leave out anharmonicity, thermal expansion and the spins' part.", "An instability between the calculated wavevectors could be missed, as could a weak one to a uniform strain.", "The Debye temperature is that of a Debye spectrum with the same mean frequency, and can lie far from the usual one, which rests on the sound waves.", "The dispersion's lines are in the reciprocal axes of the conventional cell, and run from Γ up to the wave that doubles the primitive cell. A point with * is interpolated, which is least sure for the lowest branches, and can make a real mode imaginary. At ζ = 0 the longitudinal modes have their shift for that direction. The moments make some equivalent directions unlike. Each line is only one of those, and its indices don't say which.", "Wavevectors q are in the reciprocal axes of the conventional cell.", "The values leave out spin–orbit coupling.", "The remaining notes are on the crystal's structure and ground state.", "In our tests on oxides of divalent Mn or Ni, the gap in r²SCAN with a U was mostly too narrow, by up to 1.8 eV.", "r²SCAN+U can choose the wrong magnetic order, or give one to a crystal that really has none."], "structure": {"cell": {"a": 5.34, "c": 14.278}, "sites": [["Zn", "3a", 0, 0, 0], ["Mn", "3a", 0, 0, 0.2718], ["Sn", "3a", 0, 0, 0.4848], ["Sn", "3a", 0, 0, 0.786], ["O", "9b", 0.0058, 0.6978, 0.3885], ["O", "9b", 0.0453, 0.3595, 0.5493]], "relaxed_in": "r²SCAN+U (U = 1.7 eV on Mn)", "starting_structure": "a calculated one, made by putting other elements into a structure from the Materials Project or the Crystallography Open Database and relaxing it with the learned potential PET-OMat"}, "values": {"has_imaginary_modes": false, "highest_frequency_cm-1": 642, "optical_frequencies_at_gamma_cm-1": [123, 165, 165, 167, 191, 191, 197, 234, 235, 288, 288, 305, 305, 332, 371, 420, 420, 452, 452, 484, 512, 512, 532, 596, 608, 608, 624], "highest_longitudinal_frequency_at_gamma_cm-1": 627, "frequencies_at_zone_boundary_cm-1": {"q = (0, 0, 3/2)": [63, 63, 124, 129, 129, 135, 160, 213, 213, 226, 239, 239, 298, 298, 311, 311, 346, 387, 425, 425, 446, 446, 537, 545, 545, 584, 584, 589, 612, 642], "q = (1/2, 0, 1/2)": [84, 95, 100, 122, 131, 142, 169, 185, 201, 217, 230, 258, 275, 284, 313, 318, 331, 389, 433, 446, 456, 467, 488, 519, 538, 553, 614, 617, 625, 635], "q = (0, 1/2, 1)": [89, 103, 112, 129, 137, 146, 162, 170, 187, 198, 239, 249, 286, 309, 317, 321, 336, 354, 426, 449, 474, 484, 503, 534, 544, 564, 573, 615, 621, 634]}, "dispersion_cm-1": {"(ζ, 0, 0)": {"ζ = 0": [0, 0, 0, 123, 165, 167, 168, 191, 193, 197, 235, 235, 288, 288, 305, 332, 350, 371, 420, 422, 452, 484, 494, 512, 532, 596, 607, 608, 624, 626], "ζ = 3/4*": [70, 92, 115, 120, 137, 146, 165, 180, 196, 216, 244, 252, 287, 296, 306, 326, 337, 375, 429, 435, 459, 476, 511, 520, 550, 558, 596, 606, 620, 637], "ζ = 3/2": [89, 103, 112, 129, 137, 146, 162, 170, 187, 198, 239, 249, 286, 309, 317, 321, 336, 354, 426, 449, 474, 484, 503, 534, 544, 564, 573, 615, 621, 634]}, "(ζ, ζ, 0)": {"ζ = 0": [0, 0, 0, 123, 165, 167, 168, 191, 193, 197, 235, 235, 288, 288, 305, 332, 350, 371, 420, 422, 452, 484, 494, 512, 532, 596, 607, 608, 624, 626], "ζ = 1/3*": [90, 105, 110, 125, 127, 139, 155, 170, 192, 229, 235, 251, 287, 290, 308, 320, 329, 380, 425, 442, 470, 480, 506, 514, 535, 558, 599, 617, 625, 635], "ζ = 1/2": [89, 103, 112, 129, 137, 146, 162, 170, 187, 198, 239, 249, 286, 309, 317, 321, 336, 354, 426, 449, 474, 484, 503, 534, 544, 564, 573, 615, 621, 634]}, "(0, 0, ζ)": {"ζ = 0": [0, 0, 0, 127, 165, 165, 175, 191, 191, 234, 235, 251, 288, 288, 305, 305, 363, 375, 420, 420, 452, 452, 512, 512, 532, 587, 608, 608, 613, 627], "ζ = 3/4*": [44, 44, 95, 127, 139, 147, 164, 202, 211, 235, 238, 239, 291, 293, 306, 312, 354, 383, 420, 424, 447, 457, 523, 525, 534, 588, 598, 600, 611, 636], "ζ = 3/2": [63, 63, 124, 129, 129, 135, 160, 213, 213, 226, 239, 239, 298, 298, 311, 311, 346, 387, 425, 425, 446, 446, 537, 545, 545, 584, 584, 589, 612, 642]}}, "density_of_states": {"bin_width_cm-1": 40, "percent_of_modes": [0, 2, 8, 11, 9, 5, 6, 10, 6, 3, 4, 8, 6, 6, 4, 11, 0]}, "mean_frequency_cm-1": 341, "mean_frequency_by_element_cm-1": {"Zn": 158, "Mn": 191, "Sn": 210, "O": 440}, "debye_temperature_of_the_mean_frequency_K": 655, "widest_gap_cm-1": 29, "branch_groups": [{"branches": 12, "range_cm-1": [0, 259], "kinetic_energy_percent": {"Sn": 37, "Zn": 23, "Mn": 22, "O": 18}}, {"branches": 6, "range_cm-1": [273, 389], "kinetic_energy_percent": {"O": 75, "Sn": 16}}, {"branches": 12, "range_cm-1": [418, 642], "kinetic_energy_percent": {"O": 95}}], "zero_point_energy_meV_per_atom": 63.5, "vibrational_free_energy_meV_per_atom": {"50 K": 63, "100 K": 62, "200 K": 53, "298 K": 36, "600 K": -52, "1000 K": -225}, "vibrational_entropy_J_per_K_mol_atoms": {"50 K": 1.2, "100 K": 4.8, "200 K": 12.9, "298 K": 19.9, "600 K": 35.1, "1000 K": 47.3}, "isochoric_heat_capacity_J_per_K_mol_atoms": {"50 K": 2.9, "100 K": 8.0, "200 K": 15.5, "298 K": 19.5, "600 K": 23.3, "1000 K": 24.3}, "isochoric_specific_heat_at_298_K_J_per_g_K": 0.429, "mean_on_site_force_constant_N_per_m": {"Zn": 115, "Mn": 138, "Sn": 424, "O": 202}, "rms_displacement_along_one_axis_at_298_K_Å": {"Zn": 0.085, "Mn": 0.079, "Sn": 0.064, "O": 0.078}, "rms_displacement_along_one_axis_at_0_K_Å": {"Zn": 0.044, "Mn": 0.043, "Sn": 0.031, "O": 0.054}, "rms_displacement_by_axis_at_298_K_Å": {"Zn": {"c": 0.094, "perpendicular to c": 0.081}, "Mn": {"c": 0.083, "perpendicular to c": 0.077}, "Sn": {"c": 0.072, "perpendicular to c": 0.06}, "O": {"c": 0.085, "perpendicular to c": 0.075}}}, "ground_state": {"method": "r²SCAN+U", "program": "dft", "energy_above_hull_meV_per_atom": 33, "magnetic_order": "antiferromagnetic"}, "notes_on_the_results": {"notes": ["The zone's boundary is listed only where a wave doubles the cell. The softest mode there has 65% of its kinetic energy on Sn, 20% on O and 11% on Zn, and moves the atoms mostly perpendicular to c.", "The forces are those of its calculated antiferromagnetic order at 0 K."]}, "run_times": {"this_property": ["r²SCAN+U single point, 280 runs (spin-polarised): from 13 s (20 atoms, 108 k-points) to 49 s (40 atoms, 54 k-points) on 16 vCPUs, summing to 2.1 h.", "PBEsol+U single point (20 atoms, 36 k-points, spin-polarised): 18 s on 4 vCPUs (AMD EPYC).", "PBEsol+U single point, 2 runs (20 atoms, spin-polarised): 34 s (168 k-points) and 69 s (192 k-points) on 16 vCPUs (AMD EPYC).", "PBEsol+U relaxation (20 atoms, 80 k-points, spin-polarised, 5 steps): 30 s on 16 vCPUs (AMD EPYC).", "PBEsol+U single point with band energies, 2 runs (20 atoms, 168 k-points, spin-polarised): 33 s (bands at 14 k-points) and 82 s (bands at 275 k-points) on 16 vCPUs (AMD EPYC).", "PBEsol+U DFPT permittivity and Born charges with their ground state (20 atoms, 96 k-points, further k-points of its own for the field's response, spin-polarised): 3.2 min on 16 vCPUs (AMD EPYC).", "phonopy, phonon spectrum and thermal properties from given force constants (10 atoms): 6 s on 4 vCPUs (AMD EPYC).", "phonopy, phonon density of states from given force constants (10 atoms): 3 s on 4 vCPUs (AMD EPYC).", "phonopy, phonon dispersion from given force constants (10 atoms): 2 s on 4 vCPUs (AMD EPYC).", "Together these used 36 vCPU-hours."]}}